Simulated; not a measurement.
{"formula": "K2Na2Gd4Nb2O13", "space_group": "C2/c", "property": "band gap", "method": {"name": "HSE06, without phonons or spin–orbit coupling", "program": "dft"}, "notes": ["HSE06 with spin–orbit coupling isn't set up here for magnets.", "The remaining notes are on the crystal's structure and ground state.", "r²SCAN can choose the wrong magnetic order, or give one to a crystal that really has none."], "caution": "The crystal's structure or ground state is in some doubt; see the notes after the results.", "structure": {"cell": {"a": 24.022, "b": 5.632, "c": 11.151, "beta": 116.38}, "sites": [["K", "8f", 0.2492, 0.0543, 0.1329], ["Na", "8f", 0.1587, 0.4612, 0.5225], ["Gd", "8f", 0.0623, 0.4632, 0.6717], ["Gd", "8f", 0.0626, 0.0463, 0.9496], ["Nb", "8f", 0.1506, 0.0348, 0.2824], ["O", "4e", 0, 0.7424, 0.25], ["O", "8f", 0.0009, 0.2513, 0.4764], ["O", "8f", 0.0999, 0.2311, 0.3396], ["O", "8f", 0.1298, 0.1905, 0.6373], ["O", "8f", 0.1314, 0.2754, 0.1395], ["O", "8f", 0.1345, 0.2265, 0.877], ["O", "8f", 0.2353, 0.0653, 0.376]], "relaxed_in": "r²SCAN", "starting_structure": "a measured one from the Crystallography Open Database"}, "values": {"band_gap_eV": 5.49, "gap_type": "direct", "valence_top_at": "Γ", "conduction_bottom_at": "Γ", "least_direct_gap_eV": 5.49, "band_gap_with_spin_orbit_eV": null}, "ground_state": {"method": "r²SCAN", "program": "dft", "energy_above_hull_meV_per_atom": 0, "band_gap_eV": 4.28, "magnetic_order": "antiferromagnetic", "kind_of_order_is_decided_in_this_method": false}, "notes_on_the_results": {"notes": ["The remaining notes are on the crystal's structure and ground state.", "The magnetic order is undecided, since the lowest states are too close to rank with confidence."], "on_the_method": {"known_error": "In our tests on 35 oxides of early transition metals to which it gave over 4 eV, HSE06's gap was always wider than the measured one, mostly an edge of absorption, by 1.0 eV on average."}}, "run_times": {"this_property": ["HSE06 single point with band energies (46 atoms, 10 k-points, bands at 4 k-points, spin-polarised): 2.9 min on 32 vCPUs (AMD EPYC)."]}}